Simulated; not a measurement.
{"formula": "BaCd2As2", "space_group": "P-3m1", "property": "point defect", "of": {"defect": "interstitial H"}, "method": {"name": "r²SCAN+rVV10 supercell at one k-point, searched from several starting structures in PBEsol, corrected for its size, and set against HSE06's band edges", "program": "VASP 6.6.1, with our DFT code for the band edges and the permittivity, and pydefect 0.10.1 for the correction", "known_error": "Hydrogen's levels were 0.07 eV from measured ones on average in eight semiconductors; formation energies were 0.5 eV off for Schottky and Frenkel pairs, nearly all in halides, and a like calculation of neutral oxygen vacancies was 0.8 eV off."}, "notes": ["Charges from +1 to −1 were calculated, in a supercell of 50 atoms whose images lie 11.0 Å apart. There, at one mean-value k-point, away from Γ, VASP relaxed ten defect structures with PBEsol, and then, with r²SCAN+rVV10, the best at each charge that the defect held. A relaxation stops, often at its first step in the second functional, once it is predicted to gain under 4 meV more in the first or 8 meV in the second, and that gain is counted. One that runs out of steps may have up to 50 meV left. The size correction (after Kumagai and Oba) uses a static permittivity of 19 to 23 by axis.", "H₂ is taken as no richer than at 1000 K and 1 bar, and all else is at 0 K.", "Only its likeliest places were calculated, so a lower one may have been missed. Only the nearest neighbours are listed, so longer bonds may be left out."], "caution": "The crystal's structure or ground state is in some doubt; see the notes after the results.", "values": {"host_band_gap_eV": 0.98, "stable_charges": [1, -1], "transition_levels": [{"charges": "+1/-1", "above_valence_band_eV": 0.54, "below_conduction_band_eV": 0.45}], "formation_energy_with_fermi_level_at_valence_band_top_eV": {"+1": 1.09, "-1": 2.16}, "formation_energy_with_fermi_level_in_mid_gap_eV": 1.58, "growth_for_these_energies": {"favours_the_defect": "most", "chemical_potentials_from_elements_at_0_K_eV": {"H": -0.71}, "in_equilibrium_with": ["H₂ gas at 1000 K and 1 bar"]}}, "structure": {"cell": {"a": 4.521, "c": 7.688}, "sites": [["Ba", "1a", 0, 0, 0], ["Cd", "2d", "1/3", "2/3", 0.3708], ["As", "2d", "1/3", "2/3", 0.7367]], "relaxed_in": "r²SCAN+rVV10", "starting_structure": "a calculated one from the Materials Project"}, "ground_state": {"method": "r²SCAN+rVV10", "program": "our DFT code", "energy_above_hull_meV_per_atom": 0, "magnetic_order": "none"}, "notes_on_the_results": {"notes": ["Aligned by the mean electrostatic potential, HSE06's valence-band top lies 0.16 eV below r²SCAN+rVV10's, and its conduction-band bottom 0.15 eV above r²SCAN+rVV10's, whose gap is 0.68 eV with the supercell's settings. Unless it is said below, a deep level stays put while those edges move, so its depth changes by that edge's shift.", "The level (+1/−1) takes more than one electron at once (negative U), and there the charge 0 lies 0.44 eV higher by a hydrogen-like estimate.", "At a charge of +1, it has 1 As at 1.57 Å. At a charge of −1, it has 1 Cd at 2.13 Å and 3 Ba at 2.51 to 2.54 Å.", "The remaining notes are on the crystal's structure and ground state.", "Learned potentials relaxed some other structures of this formula and put them higher, and DFT didn't calculate them, so one may still be lower.", "At its size, the gap in r²SCAN+rVV10 is typically 20 to 40% too narrow, by our tests, and can be under half the real one."]}, "run_times": {"this_property": ["Our DFT code, r²SCAN single point, 2 runs (5 atoms): 4 s (75 k-points) and 6 s (320 k-points) on 4 vCPUs (AMD EPYC).", "Our DFT code, r²SCAN single point with band energies, 5 runs (5 atoms, 196 k-points): from 5 s (bands at 6 k-points) to 11 s (bands at 118 k-points) on 4 vCPUs (AMD EPYC), summing to 35 s.", "Our DFT code, HSE06 single point with band energies (5 atoms, 144 k-points, bands at 1 k-point): 22 s on 16 vCPUs (AMD EPYC).", "Our DFT code, r²SCAN single point with band energies (5 atoms, 196 k-points, bands at 4 k-points): 13 s on 4 vCPUs (Intel Xeon).", "Our DFT code, r²SCAN DFPT Γ-point phonons, permittivity and Born charges with their ground state (5 atoms, 320 k-points, 845-point k-mesh for the density and further k-points of its own for the field's response): 42 s on 16 vCPUs (AMD EPYC).", "pydefect, finite-size charge corrections, 10 runs: 1 to 3 s each on 4 vCPUs (AMD EPYC), summing to 24 s.", "Its runs, timed or not, include those on the perfect crystal, and any on an element, but not those behind its hull of competing phases."]}}